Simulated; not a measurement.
{"formula": "Cs4CaMg3F12", "space_group": "R-3m", "property": "spin–orbit splittings at the band edges", "method": {"name": "r²SCAN with spin–orbit coupling", "program": "dft", "known_error": "In our tests on 11 semiconductors with no atom heavier than tellurium, r²SCAN's split-off energies were typically 5% under the measured ones (in Carrier and Wei, arXiv:cond-mat/0403409), while its gaps are usually too narrow, and its spin splittings have had only one test against measurement (Sakano et al., arXiv:1205.3005)."}, "notes": ["The bands, and so the gap, were made self-consistent with spin–orbit coupling, with no atom moved.", "The crystal has an inversion, which with time reversal keeps every level twofold, so no band's spins are split.", "Coordinates of k are in the reciprocal axes of the conventional cell.", "The remaining notes are on the crystal's structure and ground state.", "The gap of a halide in r²SCAN is typically 25 to 35% too narrow, by our tests."], "structure": {"cell": {"a": 6.236, "c": 29.892}, "sites": [["Cs", "6c", 0, 0, 0.1313], ["Cs", "6c", 0, 0, 0.2835], ["Ca", "3a", 0, 0, 0], ["Mg", "3b", 0, 0, 0.5], ["Mg", "6c", 0, 0, 0.409], ["F", "18h", 0.1383, 0.8617, 0.4565], ["F", "18h", 0.1573, 0.8427, 0.6246]], "relaxed_in": "r²SCAN", "starting_structure": "a measured one from the Crystallography Open Database"}, "values": {"r²SCAN_gap_without_the_coupling_eV": 7.98, "r²SCAN_gap_with_the_coupling_eV": 7.97, "valence_top_at": "near k = (0.17, 0, 0.17)", "conduction_bottom_at": "Γ", "valence_spin_splitting_meV": 0, "valence_spin_splitting_coefficient_α_eV_Å": 0, "conduction_spin_splitting_meV": 0, "conduction_spin_splitting_coefficient_α_eV_Å": 0}, "ground_state": {"method": "r²SCAN", "program": "dft", "energy_above_hull_meV_per_atom": 0, "magnetic_order": "none"}, "notes_on_the_results": {"notes": ["Without the coupling, neither edge is a threefold level that lies clear of the other bands, so no split-off energy is given."]}, "run_times": {"this_property": ["r²SCAN+SOC single point with band energies (20 atoms, 32 k-points, with a search for the band edges over many further k-points): 18 s on 16 vCPUs (AMD EPYC)."]}}